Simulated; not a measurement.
{"material": "amorphous SiO₂/largely crystalline HfO₂ with an oxide layer of 50% Ca and 50% Ce, at 10.9×10¹⁴ cations/cm²", "family": "thinner and thicker dipole layers between amorphous silica and largely crystalline hafnia", "design": {"dopant": "Ca", "codopant": "Ce", "share": 50, "cations": 12}, "added_cations_1e14_per_cm2": {"Ca": 5.44, "Ce": 5.44}, "method": "Learned potentials made this structure. NEP89 quenched the two films, and PET-MAD relaxed them, and then, with every mass set to 25 u, melted the middle of the stack at 5000 K, held it at 3200 K for 4.5 ps, cooled it to 1400 K in 9 ps and then to 100 K, and relaxed it. r²SCAN at 500 eV (PAW, Γ point, dipole correction) then relaxed it for up to 12 steps, towards 0.12 eV/Å. Atoms tagged 0 stayed where the potentials put them, and those tagged 2 moved as one body. The undoped stacks' and crystalline oxides' values were calculated beforehand in the DFT code, with the same PAW files. A threshold shift is the vacuum step of a blank, which is the same stack with a layer of HfO₂, less this stack's. The blank's layer has as many cations as this one. What HSE06 adds to the blank is taken from a blank with eight. No cell was tested for whether bonds still join the silica to the hafnia.", "check_against_measurements": "At this dose the method failed its check. With La, Al and Y, mean shifts from the blank were 0.37 V off, where predicting no shift gives 0.29, though the three came out in the measured order. From the stack with no layer, which wasn't the check's zero, they were 0.20 V off. The measured values were interpolated or scaled from other doses, and the other elements and quantities are unchecked at this one. No measured shift was compared for Ca. No measured shift was compared for Ce.", "limits": "There is no silicon channel, gate metal or fixed charge, and the layer was put at the interface by hand. The potentials have no explicit long-range electrostatics. PET-MAD's energies favour large dipoles more than r²SCAN's do, so it probably exaggerates differences between layers. The slab's free faces can set its gap. The melt's height is fixed by an assumed volume for each oxide, which the added thickness mostly repeats.", "note": "This is one small glass. Its step scatters from glass to glass by 0.6 to 1.2 V, depending on the layer, so only the mean of many is a prediction. A state's shares are as the DFT code divides it among the atoms, and another division would give other shares.", "zero_of_the_shifts": "The blank only adds HfO₂ to HfO₂, which should shift nothing, yet its vacuum step lies 0.41 ± 0.05 V from that of the stack with no layer, for an unknown cause. So the zero of these shifts is unsure by about that much, and those from the blank were mostly more negative than the measured ones.", "threshold_shift_of_all_cells_V": {"mean": -0.842, "standard_error": 0.06, "cells": 122, "mean_from_the_stack_with_no_layer": -0.416}, "r2SCAN": {"vacuum_step_hafnia_less_silica_eV": -0.968, "slab_gap_eV": 1.444, "highest_filled_state_shares": {"O": 0.94, "Si": 0.01, "Hf": 0.0, "Ca": 0.03, "Ce": 0.01}, "lowest_empty_state_shares": {"O": 0.03, "Si": 0.0, "Hf": 0.0, "Ca": 0.0, "Ce": 0.97}, "threshold_shift_V": -0.268, "largest_force_left_eV_per_angstrom": 0.301, "dopants": {"Ca": {"effective_coordination_number": 4.43, "oxygen_bond_angstrom": 2.285, "share_of_its_oxygens_on_Si": 0.38, "share_of_its_oxygens_on_Hf": 0.54}, "Ce": {"effective_coordination_number": 5.91, "oxygen_bond_angstrom": 2.264, "share_of_its_oxygens_on_Si": 0.21, "share_of_its_oxygens_on_Hf": 0.64}}, "Si_O_Si_bridges": 42, "oxygens_on_one_Si": 12, "O_O_bonds": 0}, "structure_from_the_learned_potentials": {"cell_angstrom": [10.5, 10.5, 30.0], "elements": "O Si O O Si Si O O O O O Si O Si O Si O O Si O O O O Si Si O Si O Si O Si O O O Si Si O O Si O O O Si O Si O Si Si Si O O O Si Si O O O Si O O O O O O O Si O O O O O O O O O Hf Hf O O O O O O O O Hf O O O O O O O Hf O O O O O O Hf Hf O O O O Hf O Hf Hf O O O Hf Hf O O O O Hf O O O Hf O Hf O O O Hf Hf Hf O Hf O Hf O Hf Hf Hf Hf O O Hf O O O Ca Ce Ca O Ca O Ce Ce Ca O Ca Ce O O O O O O O O O O Ce O Ca Ce O", "tags": "100000110010011000101101101111001010101110010001001100001110001000001010212211122222122112221212211112211111122111121221112122222222221111221111111111111111111111111111111111", "positions_angstrom": [[8.406, 9.513, 9.534], [5.124, 1.172, 6.089], [5.323, 3.706, 8.426], [8.865, 1.651, 5.791], [7.66, 2.62, 6.31], [10.136, 1.412, 6.762], [7.96, 0.23, 12.082], [3.59, 0.334, 10.272], [8.237, 4.099, 6.058], [4.528, 6.225, 8.432], [10.017, 9.196, 11.63], [8.641, 9.618, 7.918], [7.549, 8.554, 5.067], [0.774, 9.222, 16.216], [3.571, 2.583, 11.48], [0.167, 6.698, 8.453], [8.772, 8.165, 7.216], [3.753, 8.69, 8.894], [2.778, 9.945, 9.24], [9.89, 0.076, 7.64], [9.631, 4.256, 9.905], [5.461, 6.658, 12.131], [0.75, 8.021, 7.656], [8.853, 4.826, 11.235], [0.735, 8.417, 10.892], [2.434, 0.303, 7.952], [6.662, 7.073, 11.119], [8.209, 3.597, 12.068], [2.499, 3.57, 10.818], [3.365, 4.574, 9.865], [5.025, 7.752, 8.477], [9.002, 6.321, 5.248], [5.82, 1.813, 10.166], [10.246, 2.674, 7.79], [8.464, 9.477, 11.181], [6.013, 2.256, 8.623], [1.844, 8.358, 17.219], [3.163, 4.462, 7.029], [10.299, 2.825, 9.465], [2.012, 4.718, 11.877], [7.673, 5.844, 10.781], [3.552, 1.296, 5.708], [1.809, 5.321, 6.727], [1.948, 7.937, 11.827], [9.44, 5.14, 6.276], [1.423, 5.681, 8.28], [2.34, 0.419, 6.342], [0.758, 4.868, 12.982], [8.935, 7.883, 5.608], [7.305, 10.165, 7.194], [1.384, 9.492, 9.864], [0.387, 3.321, 13.36], [4.047, 4.688, 8.421], [1.264, 8.144, 6.107], [5.156, 1.198, 7.726], [0.493, 4.634, 6.006], [6.047, 7.718, 9.725], [4.55, 1.319, 11.096], [9.707, 1.7, 10.437], [9.471, 5.82, 7.754], [0.996, 1.225, 5.937], [10.416, 8.448, 5.204], [5.759, 2.834, 15.298], [2.024, 6.709, 5.861], [6.22, 2.295, 5.598], [6.49, 9.203, 6.146], [7.465, 2.416, 7.914], [5.609, 8.139, 7.001], [0.041, 7.206, 9.977], [2.268, 9.375, 5.82], [1.402, 2.901, 9.881], [5.518, 10.246, 5.411], [4.363, 4.968, 24.883], [3.028, 4.853, 20.949], [6.848, 10.216, 23.116], [8.323, 3.217, 24.502], [9.296, 6.645, 20.715], [5.246, 8.485, 21.21], [5.408, 6.67, 19.376], [1.598, 3.213, 23.117], [4.365, 8.465, 24.88], [6.845, 3.218, 23.12], [9.57, 3.225, 22.915], [4.366, 1.466, 24.88], [8.317, 4.674, 20.374], [5.733, 4.968, 23.41], [4.323, 10.219, 22.923], [4.296, 0.034, 14.991], [3.126, 3.348, 18.953], [1.598, 6.713, 23.119], [1.923, 1.461, 24.93], [9.618, 1.469, 24.869], [8.295, 1.655, 20.691], [0.484, 4.964, 23.402], [5.547, 1.444, 21.264], [7.177, 8.468, 24.931], [1.922, 4.961, 24.932], [3.012, 1.536, 20.738], [0.274, 8.519, 21.204], [0.759, 0.308, 16.661], [4.175, 3.187, 20.748], [0.487, 8.463, 23.4], [4.319, 6.719, 22.924], [5.574, 4.934, 21.247], [7.963, 10.104, 19.169], [3.874, 1.135, 17.556], [6.804, 1.39, 19.439], [2.132, 2.9, 16.671], [6.675, 8.431, 19.524], [0.488, 1.463, 23.399], [7.178, 1.466, 24.93], [0.353, 3.169, 19.083], [0.01, 6.852, 19.145], [9.403, 10.238, 20.763], [7.507, 3.277, 16.234], [1.923, 8.465, 24.93], [0.842, 5.607, 16.962], [6.847, 6.716, 23.12], [1.6, 10.214, 23.114], [2.452, 6.434, 15.906], [9.792, 8.626, 16.55], [0.2, 5.009, 21.246], [9.616, 4.969, 24.876], [9.754, 3.168, 20.773], [9.618, 8.465, 24.871], [8.324, 6.715, 24.504], [4.318, 3.222, 22.925], [9.57, 6.718, 22.915], [7.176, 4.966, 24.933], [3.068, 3.212, 24.509], [8.324, 10.215, 24.5], [5.735, 1.466, 23.409], [9.574, 10.217, 22.915], [3.07, 10.213, 24.506], [2.56, 7.163, 19.945], [6.621, 5.073, 19.306], [8.192, 8.397, 21.003], [4.154, 6.54, 20.897], [3.07, 6.713, 24.509], [5.736, 8.467, 23.408], [4.156, 10.398, 20.81], [0.194, 1.413, 21.339], [7.906, 6.759, 19.059], [1.262, 8.539, 19.299], [8.353, 1.934, 14.679], [1.252, 8.929, 14.73], [6.69, 10.454, 15.992], [3.431, 6.509, 11.14], [1.908, 1.414, 18.432], [0.375, 3.793, 15.676], [8.822, 4.643, 15.897], [3.024, 9.254, 13.637], [4.97, 0.547, 12.407], [9.286, 1.864, 12.659], [6.14, 0.852, 14.293], [5.41, 6.281, 14.55], [7.826, 2.088, 17.799], [9.268, 6.546, 17.119], [1.664, 5.097, 19.028], [7.549, 8.259, 11.745], [0.131, 10.247, 19.18], [6.115, 8.376, 17.538], [3.292, 5.626, 17.599], [2.843, 9.791, 19.414], [9.99, 5.537, 12.192], [1.247, 5.646, 14.286], [5.709, 3.158, 19.317], [3.759, 5.019, 15.186], [5.493, 10.278, 19.278], [4.103, 3.573, 16.848], [6.408, 4.675, 17.297], [8.83, 0.068, 17.077], [4.637, 9.618, 16.924], [3.919, 7.744, 15.2]]}, "structure_after_r2SCAN": {"cell_angstrom": [10.5, 10.5, 30.0], "elements": "O Si O O Si Si O O O O O Si O Si O Si O O Si O O O O Si Si O Si O Si O Si O O O Si Si O O Si O O O Si O Si O Si Si Si O O O Si Si O O O Si O O O O O O O Si O O O O O O O O O Hf Hf O O O O O O O O Hf O O O O O O O Hf O O O O O O Hf Hf O O O O Hf O Hf Hf O O O Hf Hf O O O O Hf O O O Hf O Hf O O O Hf Hf Hf O Hf O Hf O Hf Hf Hf Hf O O Hf O O O Ca Ce Ca O Ca O Ce Ce Ca O Ca Ce O O O O O O O O O O Ce O Ca Ce O", "tags": "100000110010011000101101101111001010101110010001001100001110001000001010212211122222122112221212211112211111122111121221112122222222221111221111111111111111111111111111111111", "positions_angstrom": [[8.451, 9.496, 9.527], [5.124, 1.172, 6.089], [5.323, 3.706, 8.426], [8.865, 1.651, 5.791], [7.66, 2.62, 6.31], [10.136, 1.412, 6.762], [7.931, 0.056, 12.062], [3.59, 0.349, 10.248], [8.237, 4.099, 6.058], [4.528, 6.225, 8.432], [10.078, 9.148, 11.631], [8.641, 9.618, 7.918], [7.549, 8.554, 5.067], [0.554, 9.024, 15.853], [3.566, 2.575, 11.448], [0.167, 6.698, 8.453], [8.772, 8.165, 7.216], [3.753, 8.69, 8.894], [2.79, 9.929, 9.232], [9.89, 0.076, 7.64], [9.581, 4.154, 9.872], [5.467, 6.742, 12.034], [0.75, 8.021, 7.656], [8.685, 4.696, 11.136], [0.781, 8.349, 10.871], [2.434, 0.303, 7.952], [6.654, 7.026, 11.013], [8.068, 3.43, 11.932], [2.458, 3.477, 10.717], [3.332, 4.555, 9.861], [5.025, 7.752, 8.477], [9.002, 6.321, 5.248], [5.843, 1.814, 10.161], [10.246, 2.674, 7.79], [8.524, 9.337, 11.154], [6.013, 2.256, 8.623], [1.424, 8.081, 16.954], [3.163, 4.462, 7.029], [10.286, 2.757, 9.436], [1.798, 4.522, 11.776], [7.523, 5.692, 10.631], [3.552, 1.296, 5.708], [1.809, 5.321, 6.727], [1.986, 7.779, 11.756], [9.44, 5.14, 6.276], [1.423, 5.681, 8.28], [2.34, 0.419, 6.342], [0.549, 4.735, 12.843], [8.935, 7.883, 5.608], [7.305, 10.165, 7.194], [1.413, 9.473, 9.893], [0.185, 3.202, 13.265], [4.047, 4.688, 8.421], [1.264, 8.144, 6.107], [5.156, 1.198, 7.726], [0.493, 4.634, 6.006], [6.156, 7.767, 9.622], [4.558, 1.32, 11.061], [9.704, 1.602, 10.383], [9.471, 5.82, 7.754], [0.996, 1.225, 5.937], [10.416, 8.448, 5.204], [5.649, 2.626, 15.016], [2.024, 6.709, 5.861], [6.22, 2.295, 5.598], [6.49, 9.203, 6.146], [7.465, 2.416, 7.914], [5.609, 8.139, 7.001], [0.01, 7.189, 9.97], [2.268, 9.375, 5.82], [1.401, 2.769, 9.78], [5.518, 10.246, 5.411], [4.178, 4.714, 24.492], [2.862, 4.626, 20.594], [6.662, 9.962, 22.725], [8.137, 2.963, 24.112], [9.091, 6.369, 20.353], [5.079, 8.237, 20.818], [5.249, 6.431, 18.989], [1.412, 2.96, 22.726], [4.18, 8.212, 24.489], [6.659, 2.964, 22.729], [9.384, 2.971, 22.524], [4.18, 1.213, 24.489], [8.116, 4.433, 20.057], [5.547, 4.714, 23.019], [4.137, 9.965, 22.532], [4.283, -0.205, 14.769], [2.881, 3.12, 18.606], [1.412, 6.46, 22.728], [1.738, 1.208, 24.539], [9.432, 1.215, 24.478], [8.073, 1.403, 20.353], [0.298, 4.71, 23.011], [5.366, 1.176, 20.854], [6.992, 8.214, 24.54], [1.737, 4.707, 24.541], [2.834, 1.266, 20.364], [0.086, 8.333, 20.854], [0.651, 0.105, 16.284], [3.966, 2.934, 20.358], [0.302, 8.209, 23.009], [4.133, 6.465, 22.534], [5.398, 4.68, 20.853], [7.788, 9.894, 18.796], [3.655, 0.995, 17.232], [6.62, 1.159, 19.049], [1.901, 2.712, 16.274], [6.529, 8.171, 19.101], [0.302, 1.209, 23.008], [6.992, 1.212, 24.539], [0.115, 2.93, 18.672], [-0.178, 6.661, 18.834], [9.204, 10.008, 20.39], [7.336, 3.16, 15.977], [1.738, 8.211, 24.54], [0.64, 5.395, 16.703], [6.661, 6.462, 22.73], [1.414, 9.96, 22.723], [2.245, 6.293, 15.682], [9.498, 8.583, 16.026], [0.016, 4.743, 20.845], [9.43, 4.715, 24.485], [9.538, 2.905, 20.384], [9.432, 8.211, 24.48], [8.138, 6.461, 24.113], [4.132, 2.968, 22.534], [9.385, 6.464, 22.524], [6.99, 4.712, 24.542], [2.883, 2.959, 24.118], [8.138, 9.961, 24.11], [5.549, 1.212, 23.018], [9.388, 9.963, 22.524], [2.884, 9.959, 24.115], [2.378, 6.976, 19.666], [6.429, 4.805, 18.978], [8.003, 8.138, 20.59], [3.993, 6.314, 20.516], [2.884, 6.459, 24.118], [5.55, 8.213, 23.017], [3.994, 10.135, 20.429], [0.01, 1.172, 20.929], [7.736, 6.474, 18.671], [1.08, 8.334, 19.008], [8.335, 1.788, 14.666], [1.208, 8.581, 14.473], [6.469, 10.554, 16.154], [3.439, 6.133, 11.694], [1.684, 1.23, 18.123], [0.056, 3.594, 15.539], [8.529, 4.632, 15.641], [3.027, 9.056, 13.477], [5.01, 0.541, 12.35], [9.196, 1.739, 12.523], [6.143, 0.626, 14.218], [5.484, 6.324, 15.623], [7.766, 2.136, 17.626], [9.174, 6.502, 16.797], [1.462, 4.886, 18.738], [7.71, 8.053, 11.655], [-0.077, 10.021, 18.791], [6.038, 8.061, 17.084], [3.108, 5.466, 17.356], [2.7, 9.564, 18.966], [9.775, 5.429, 12.123], [1.088, 5.54, 14.095], [5.492, 2.911, 18.923], [3.66, 4.973, 14.958], [5.324, 10.0, 18.895], [3.855, 3.342, 16.436], [6.084, 4.554, 16.935], [8.76, 0.038, 16.804], [4.384, 9.464, 16.732], [3.739, 7.686, 15.302]]}, "run_times": ["melt and quench of 2 cells with the learned potential PET-MAD, 64 runs (174 atoms): 2,897 to 6,172 s each on 4 vCPUs (AMD EPYC, Intel Xeon).", "r²SCAN relaxation, 128 runs (174 atoms): 492 to 6,508 s each on 16 vCPUs (AMD EPYC, Intel Xeon).", "HSE06 single point, 3 runs (174 atoms): 1,021 to 1,399 s each on 16 vCPUs (Intel Xeon)."]}